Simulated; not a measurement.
{"formula": "Ca3VCl8", "space_group": "R-3m", "property": "Bader charges", "method": {"name": "r²SCAN+U+rVV10 (U = 1 eV on V), with Bader's analysis of the density", "program": "our DFT code", "known_error": "In our tests on over 100 crystals, our DFT code's and VASP's mean charges of an element differed by 0.01 e in the median, and by about 0.3 e at most, in perchlorates, where our DFT code's match a calculation with all the electrons."}, "notes": ["A Bader charge is not an oxidation state: in a salt it's usually smaller, and in an alloy it also counts how the atoms share the space.", "Our own script averages the atoms' charges, and gives any maximum of the density on a bond between two like atoms of a non-metal or metalloid to those atoms.", "The remaining notes are on the crystal's structure and ground state.", "In our tests on five chlorides and bromides, the gap in r²SCAN with a U was up to 1.5 eV too narrow.", "r²SCAN+U+rVV10 can choose the wrong magnetic order, or give one to a crystal that really has none."], "caution": "The crystal's structure or ground state is in some doubt; see the notes after the results.", "structure": {"cell": {"a": 7.927, "c": 17.194}, "sites": [["Ca", "9d", 0.5, 0, 0.5], ["V", "3b", 0, 0, 0.5], ["Cl", "6c", 0, 0, 0.2489], ["Cl", "18h", 0.1552, 0.8448, 0.5805]], "relaxed_in": "r²SCAN+U+rVV10 (U = 1 eV on V)", "starting_structure": "a calculated one from the Alexandria database"}, "values": {"mean_charges_e": {"Ca": 1.59, "V": 1.45, "Cl": -0.78}, "mean_basin_volumes_Å3": {"Ca": 13.1, "V": 11.9, "Cl": 32.2}}, "ground_state": {"method": "r²SCAN+U+rVV10", "program": "our DFT code", "energy_above_hull_meV_per_atom": 41, "magnetic_order": "antiferromagnetic", "kind_of_order_is_decided_in_this_method": false}, "notes_on_the_results": {"notes": ["The remaining notes are on the crystal's structure and ground state.", "The magnetic order is undecided, since the lowest states are too close to rank with confidence. The spins lie 7.3 Å or more apart and hardly couple, so they would be paramagnetic at all but the lowest temperatures.", "The gap depends on the order: in r²SCAN+U+rVV10 and on the same k-points, another state, with a net moment of 3.0 μB per formula unit, has a gap that is 0.10 eV narrower."]}, "run_times": {"this_property": ["Our DFT code, r²SCAN+U+rVV10 single point with Bader charges (24 atoms, 108 k-points, spin-polarised): 27 s on 16 vCPUs (AMD EPYC)."]}}